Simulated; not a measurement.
{"formula": "Cu2ZrTeSeS", "space_group": "C2/m", "property": "optical response and colour of a metal", "method": {"name": "r²SCAN", "program": "dft", "known_error": "In our tests on 21 metals, its reflectance near 633 nm missed the measured one by 4 percentage points in the median, but by 19 to 28 in copper, TiN and AuAl₂, and in an earlier test by 38 in VN."}, "notes": ["The spectrum is that of independent particles, without local fields or spin–orbit coupling. The free electrons' damping isn't calculated, but taken as 0.1 eV. The transitions between bands are smeared by 0.1 eV, and their lifetimes, which would smooth peaks and dips, are left out.", "A reflectance is a flat surface's at normal incidence, and the colour is that of its mirror reflection in daylight. They and ε are means over polarisations. The film is free-standing and has that mean ε, and the sunlight is AM1.5G. The sphere is far smaller than the wavelength, and a value for a range is a mean over photon energy.", "r²SCAN puts the filled d bands of Cu too high, so any transitions from them begin too low, in a true metal by some tenths of an eV.", "The remaining notes are on the crystal's structure and ground state.", "r²SCAN puts Cu's and Ag's filled d levels too high, so such a compound's gap is typically 0.6 to 1.1 eV too narrow, and can close."], "values": {"unscreened_plasma_energy_of_free_electrons_eV": null, "polarisation_of_plasmon_and_onset": "none, as they are those of the mean ε", "lowest_plasmon_eV": null, "interband_onset_eV": 0.79, "reflectance_percent": {"450 nm": 37, "550 nm": 40, "633 nm": 41, "650 nm": 41}, "permittivity_at_633_nm": {"ε1": 12, "ε2": 13}, "interband_ε2": {"0.5 eV": 0.45, "0.75 eV": 0.93, "1 eV": 1.9, "1.25 eV": 2.6, "1.5 eV": 6.0, "2 eV": 13, "3 eV": 9.4, "5 eV": 8.4}, "colour_CIELAB": {"L*": 69, "a*": 0, "b*": 4, "C*": 4}, "sunlight_absorbed_by_an_opaque_piece_percent": 62, "daylight_through_a_10_nm_film_percent": 34, "width_of_hyperbolic_range_eV": 0.0, "absorption_of_a_small_sphere_in_water_um2_per_um3": {"400 to 700 nm": 11, "700 to 1350 nm": 1.6}, "mean_interband_ε2_from_800_to_2500_nm": 2.3}, "structure": {"cell": {"a": 19.135, "b": 3.895, "c": 6.87, "beta": 96}, "sites": [["Cu", "4i", 0.0445, 0, 0.1557], ["Cu", "4i", 0.289, 0, 0.5396], ["Zr", "4i", 0.3439, 0, 0.9464], ["Te", "4i", 0.4202, 0, 0.6184], ["Se", "4i", 0.0888, 0, 0.8446], ["S", "4i", 0.2448, 0, 0.219]], "relaxed_in": "r²SCAN", "starting_structure": "a calculated one from the Open Quantum Materials Database"}, "ground_state": {"method": "r²SCAN", "program": "dft", "energy_above_hull_meV_per_atom": 76, "magnetic_order": "none"}, "notes_on_the_results": {"notes": ["In this method it is a semimetal, whose few free carriers depend on how the Fermi level is smeared. Their plasma energy comes out about 0.3 eV (0.5 along b, 0.2 at 17° from a and 0.2 at 11° from c), which is too rough to count as a value, and the plasmon gets none either.", "Up to 8 eV, the mean ε₂ of the transitions between bands has local peaks of 13 at 2.0 eV and 8.6 at 5.2 eV. It first reaches 1 at 0.79 eV.", "At 633 nm, by axis, ε is 11 + 9.8i at 40° from a, 13 + 19i at 34° from c and 13 + 9.4i along b. Depending on the polarisation, the reflectance runs from 37 to 48%, a contrast of 11 points.", "The absorption of a small sphere of it in water has no strong, clear peak between 0.5 and 5 eV, but rises to 36 μm² per μm³ by 5 eV. The sphere's plasmon needs ε₁ near −3.5 and a small ε₂.", "From 6.91 eV to 8 eV, the highest that is looked at, ε₁ is negative for one polarisation and positive for another, and that is the widest of several such stretches. But to count as hyperbolic it has to be larger in size than ε₂ in both, and no such range is 0.05 eV wide. Within that stretch it comes nearest at 7.25 eV, where ε is −0.70 + 7.1i at 28° from c and 0.57 + 5.8i at 22° from a."]}, "run_times": {"this_property": ["r²SCAN single point with independent-particle optics (12 atoms, 288 k-points, 144-point k-mesh for the optics, 172 bands, k·p interpolation between the k-points): 67 s on 16 vCPUs (Intel Xeon)."]}}